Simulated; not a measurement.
{"formula": "NiAsO3", "space_group": "P1", "property": "relaxed structure and formation energy", "method": {"name": "r²SCAN+U (U = 2.4 eV on Ni)", "program": "dft", "known_error": "On oxides and halides with a U in our tests, it missed measured formation enthalpies by 0.03 eV per atom and volumes by 1% on average. Its competing phases and elements may have used any of our builds. Put on one zero, their energies agreed within 0.13 meV per atom in nine of ten, but about one magnetic run in fifty ended in another state."}, "notes": ["A learned potential took the relaxation's first steps, and DFT finished it. No distortion of lower symmetry was looked for, except any that an order of spins or orbitals brings, so the crystal may be unstable against one.", "The hull is built from a list of measured and predicted phases of these elements, in the same method. Most of those were relaxed by a learned potential and then loosely by DFT, which in a few left the potential's cell as it was.", "The energies of the metals with a U, and of O₂, F₂ and Cl₂, each have a shift that is fitted to measured formation enthalpies.", "A label such as Ni1 counts that element's sites, in the structure's order.", "The formation energy is relative to Ni's fitted energy, black As (not its usual form) and O₂'s fitted energy.", "Its gap is called direct or indirect in the zone of the magnetic cell, which is twice as large as the crystal's primitive cell and folds its bands.", "In our tests on oxides of divalent Mn or Ni, the gap in r²SCAN with a U was mostly too narrow, by up to 1.8 eV.", "r²SCAN+U can choose the wrong magnetic order, or give one to a crystal that really has none."], "caution": "Some of these results are doubtful; see the notes after them.", "values": {"formation_energy_eV_per_atom": -1.34, "energy_above_hull_meV_per_atom": 55, "band_gap_eV": 3.16, "gap_is_direct": false, "least_direct_gap_eV": 3.33, "density_g_per_cm3": 5.02, "volume_Å3_per_atom": 12.02, "magnetic_order": "antiferromagnetic", "kind_of_order_is_decided_in_this_method": true, "net_moment_μB_per_formula_unit": 0.0, "dimensions_of_bonding": 3, "is_polar": true, "nearest_neighbours_Å": {"As–O": 1.67, "Ni–O": 1.99}, "neighbours": {"Ni1": "5 O at 1.99 to 2.08 Å [NiO₅ square pyramid]", "Ni2": "6 O at 2.01 to 2.17 Å", "As1": "4 O at 1.67 to 1.75 Å [AsO₄ tetrahedron, angles 95 to 119°]", "As2": "3 O (1 at 1.73, 1 at 1.74 and 1 at 1.89 Å) [AsO₃ trigonal pyramid]", "O1, O2, O3, O5 and O6": "1 As at 1.67 to 1.74 Å and 2 Ni at 1.99 to 2.15 Å", "O4": "2 As at 1.75 and 1.89 Å (129° apart) and 1 Ni at 2.17 Å"}, "shortest_distances_of_other_pairs_Å": {"Ni–Ni": 3.04}, "lowest_mixture_of_other_formulas": [{"formula": "Ni3(AsO4)2", "space_group": "Cmce", "share_of_atoms": 0.65, "formation_energy_eV_per_atom": -1.414, "structure_is_from": "the Materials Project"}, {"formula": "NiAs2O4", "space_group": "P4_2/mbc", "share_of_atoms": 0.35, "formation_energy_eV_per_atom": -1.359, "structure_is_from": "the Materials Project"}], "energy_above_that_mixture_meV_per_atom": 55}, "structure": {"cell": {"a": 4.609, "b": 5.269, "c": 5.251, "alpha": 100.73, "beta": 96.08, "gamma": 103.76}, "sites": [["Ni", "1a", 0, 0, 0], ["Ni", "1a", 0.0898, 0.3214, 0.5608], ["As", "1a", 0.4008, 0.868, 0.562], ["As", "1a", 0.6367, 0.4897, 0.1022], ["O", "1a", 0.1748, 0.7313, 0.7636], ["O", "1a", 0.2086, 1.0015, 0.3584], ["O", "1a", 0.3166, 0.2761, 0.8984], ["O", "1a", 0.446, 0.562, 0.3995], ["O", "1a", 0.7516, 0.0569, 0.6884], ["O", "1a", 0.8124, 0.2702, 0.2226]], "relaxed_in": "r²SCAN+U (U = 2.4 eV on Ni)", "before_relaxation": {"source": "a calculated one from the Open Quantum Materials Database", "space_group": "P1", "cell": {"a": 4.652, "b": 5.214, "c": 5.217, "alpha": 102.24, "beta": 95.57, "gamma": 103.79}, "sites": [["Ni", "1a", 0, 0, 0], ["Ni", "1a", 0.0926, 0.325, 0.5591], ["As", "1a", 0.3999, 0.8835, 0.577], ["As", "1a", 0.6419, 0.4937, 0.1033], ["O", "1a", 0.1709, 0.7225, 0.7724], ["O", "1a", 0.2015, 0.9965, 0.3544], ["O", "1a", 0.3246, 0.2583, 0.8824], ["O", "1a", 0.4443, 0.5631, 0.4009], ["O", "1a", 0.764, 0.0616, 0.6905], ["O", "1a", 0.8156, 0.2694, 0.2244]]}}, "notes_on_the_results": {"notes": ["Through its 5 O, Ni1 shares edges with 2 Ni, and corners with 1 Ni (Ni–O–Ni 144°) and 5 As. Through its 6 O, Ni2 shares edges with 2 Ni and 1 As, and corners with 1 Ni (Ni–O–Ni 144°) and 5 As. Through its 4 O, As1 shares an edge with 1 Ni, and corners with 5 Ni and 1 As (As–O–As 129°). Through its 3 O, As2 shares corners with 5 Ni and 1 As (As–O–As 129°).", "Another structure of this formula, one built by analogy with a form of BiNiO₃, in space group R3, lies 105 meV per atom above the crystal.", "Not all of this formula's structures in our list were calculated, and another may lie nearer to the crystal in energy than the one that is 105 meV per atom higher.", "The relaxed crystal is itself among the listed phases, one from OQMD.", "Occupations of the d shells' natural orbitals, out of 1 for each spin, with U = 2.4 eV on Ni: Ni1, majority 1.00 × 3, 0.99 × 2 and minority 1.00 × 2, 0.99, 0.14, 0.13; Ni2, majority 1.00 × 3, 0.99 × 2 and minority 1.00 × 3, 0.14, 0.11."]}, "run_times": {"relaxation_and_ground_state": ["The learned potential PET-OMat, first guess at the structure, which DFT may not use (10 atoms): 9 s on 4 vCPUs (Intel Xeon).", "r²SCAN+U single point, 9 runs (10 atoms): from 14 s (96 k-points, light settings) to 82 s (336 k-points, spin-polarised) on 4 vCPUs, summing to 5.4 min.", "r²SCAN+U single point, 14 runs (20 atoms, spin-polarised, light settings): from 9 s to 23 s (both of those: 48 k-points) on 16 vCPUs, summing to 2.7 min.", "r²SCAN+U single point (20 atoms, 168 k-points, spin-polarised): 5 s on one H100 GPU.", "r²SCAN+U relaxation (10 atoms, 96 k-points, spin-polarised, 7 steps): 36 s on 4 vCPUs (AMD EPYC).", "r²SCAN+U single point with band energies (20 atoms, 168 k-points, bands at 144 k-points, spin-polarised): 2.0 min on 16 vCPUs (AMD EPYC).", "r²SCAN+U single point with band energies (20 atoms, 168 k-points, bands at 60 k-points, spin-polarised): 2.9 min on 4 vCPUs (Intel Xeon Platinum 8488C).", "Together these used 1.9 vCPU-hours and 5 s of an H100."]}}